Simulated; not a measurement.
{"material": "amorphous SiO₂/largely crystalline HfO₂ with an oxide layer of 50% Al and 50% In", "family": "dipole layers between amorphous silica and largely crystalline hafnia", "design": {"dopant": "Al", "codopant": "In", "share": 50}, "added_cations_1e14_per_cm2": {"Al": 3.63, "In": 3.63}, "method": "Learned potentials made this structure. NEP89 quenched the two films, and PET-MAD relaxed them, and then, with every mass set to 25 u, melted the middle of the stack at 5000 K, held it at 3200 K for 4.5 ps, cooled it to 1400 K in 9 ps and then to 100 K, and relaxed it. r²SCAN at 500 eV (PAW, Γ point, dipole correction) then relaxed it for up to 12 steps, towards 0.12 eV/Å. Atoms tagged 0 stayed where the potentials put them, and those tagged 2 moved as one body. The undoped stacks' and crystalline oxides' values were calculated beforehand in the DFT code, with the same PAW files. A threshold shift is the vacuum step of a blank, which is the same stack with a layer of HfO₂, less this stack's.", "check_against_measurements": "This method missed its check: for six elements, differences between mean shifts were 0.32 V off, where 0.25 was allowed and predicting no change gives 0.44. That supports a large change's direction, and not its size. The other quantities are unchecked. Measured with Al alone, in other stacks: +40 mV for each 10¹⁴/cm² (Suarez-Segovia et al., IEEE Electron Device Letters), and +0.12 V for 0.56 nm of its oxide (Zheng et al., IEEE Transactions on Electron Devices, 2022). No measured shift was compared for In.", "limits": "There is no silicon channel, gate metal or fixed charge, and the layer was put at the interface by hand. The potentials have no explicit long-range electrostatics. PET-MAD's energies favour large dipoles more than r²SCAN's do, so it probably exaggerates differences between layers. The slab's free faces can set its gap. The melt's height is fixed by an assumed volume for each oxide, which the added thickness mostly repeats.", "note": "This is one small glass. Its step scatters from glass to glass by 0.6 to 1.2 V, depending on the layer, so only the mean of many is a prediction. A state's shares are as the DFT code divides it among the atoms, and another division would give other shares.", "zero_of_the_shifts": "The blank only adds HfO₂ to HfO₂, which should shift nothing, yet its vacuum step lies 0.26 ± 0.05 V from that of the stack with no layer, for an unknown cause. So the zero of these shifts is unsure by about that much, and those from the blank were mostly more negative than the measured ones.", "threshold_shift_of_all_cells_V": {"mean": 0.037, "standard_error": 0.075, "cells": 128, "mean_from_the_stack_with_no_layer": 0.302}, "r2SCAN": {"vacuum_step_hafnia_less_silica_eV": -1.975, "slab_gap_eV": 3.258, "highest_filled_state_shares": {"O": 0.96, "Si": 0.03, "Hf": 0.0, "Al": 0.0, "In": 0.01}, "lowest_empty_state_shares": {"O": 0.56, "Si": 0.03, "Hf": 0.07, "Al": 0.04, "In": 0.3}, "threshold_shift_V": -0.028, "largest_force_left_eV_per_angstrom": 0.084, "dopants": {"Al": {"effective_coordination_number": 4.19, "oxygen_bond_angstrom": 1.783, "share_of_its_oxygens_on_Si": 0.5, "share_of_its_oxygens_on_Hf": 0.56}, "In": {"effective_coordination_number": 4.78, "oxygen_bond_angstrom": 2.138, "share_of_its_oxygens_on_Si": 0.57, "share_of_its_oxygens_on_Hf": 0.36}}, "Si_O_Si_bridges": 41, "oxygens_on_one_Si": 14, "O_O_bonds": 0}, "structure_from_the_learned_potentials": {"cell_angstrom": [10.5, 10.5, 29.0], "elements": "O O Si O Si Si Si O O O O Si O O O O O O O Si O Si O Si O Si Si O O Si O Si O O O O O Si O O Si O Si Si O O Si O O O O Si Si O O O Si O Si O O O O O O O O Si O Si Si O Hf O O Hf O Hf O O Hf O Hf O O O O O Hf Hf O O Hf O O O O Hf O O Hf O O O O O O O Hf Hf O O O O Hf O Hf O Hf Hf O O Hf Hf Hf O O Hf O O Hf O Hf O O O O Hf O Hf O O O O Al O In O O In O O O Al O Al O Al O O In O In O", "tags": "01110001101101101001010101101101101111000100010111111011000110001001110122111111122221211221121121211211112212212122222112221121222221112211212111111111111111111111", "positions_angstrom": [[1.367, 3.552, 9.06], [1.268, 5.133, 11.195], [6.994, 4.716, 9.55], [4.596, 4.014, 12.246], [2.68, 0.043, 7.264], [1.785, 3.06, 7.563], [7.221, 2.867, 5.948], [2.77, 8.15, 13.38], [0.481, 7.603, 11.65], [1.906, 1.447, 7.496], [5.022, 9.295, 12.989], [4.054, 8.087, 12.355], [5.672, 4.278, 8.651], [1.296, 10.312, 14.065], [4.776, 6.665, 12.512], [3.459, 10.0, 8.61], [2.813, 2.56, 13.58], [0.466, 3.497, 6.638], [2.461, 7.602, 8.59], [3.833, 3.966, 16.404], [6.526, 1.433, 5.547], [2.233, 9.09, 14.602], [8.234, 2.994, 7.3], [7.933, 10.17, 10.418], [9.153, 5.465, 6.57], [5.619, 5.265, 12.329], [8.736, 2.493, 10.851], [6.089, 9.77, 6.781], [8.785, 1.012, 10.212], [5.675, 0.307, 12.585], [8.081, 5.749, 8.889], [10.489, 8.994, 10.916], [10.276, 1.825, 13.9], [5.876, 3.805, 6.161], [5.103, 4.975, 16.213], [0.377, 10.355, 11.752], [6.425, 5.374, 10.928], [1.237, 3.61, 10.642], [10.291, 7.312, 7.884], [7.688, 7.738, 7.359], [4.943, 3.433, 7.472], [8.007, 2.508, 12.284], [8.811, 6.591, 7.691], [9.366, 3.856, 6.418], [3.839, 0.305, 6.117], [3.76, 8.415, 10.79], [5.399, 0.698, 6.513], [2.556, 2.78, 11.082], [10.299, 2.966, 11.064], [6.568, 5.096, 13.634], [1.259, 5.873, 13.706], [0.441, 6.057, 12.274], [1.11, 5.176, 15.176], [5.242, 8.067, 8.571], [7.882, 3.427, 9.877], [3.648, 3.92, 18.042], [3.756, 8.474, 9.142], [8.5, 3.417, 5.029], [6.584, 8.789, 7.948], [4.605, 1.358, 12.022], [9.46, 5.503, 12.521], [1.533, 9.385, 6.968], [3.312, 3.668, 7.261], [7.314, 9.8, 8.997], [6.766, 10.444, 11.497], [0.505, 9.265, 9.361], [5.182, 1.82, 7.704], [10.446, 0.336, 13.261], [10.376, 4.085, 15.104], [3.661, 2.691, 12.254], [1.046, 8.33, 8.147], [8.866, 8.929, 10.862], [8.473, 9.665, 22.437], [4.975, 0.6, 23.964], [6.658, 6.634, 18.264], [1.515, 10.374, 18.241], [1.438, 9.448, 20.215], [4.978, 5.527, 18.65], [8.543, 9.393, 20.284], [5.23, 9.48, 20.186], [10.09, 2.817, 19.826], [10.221, 5.533, 22.156], [1.469, 4.414, 22.441], [3.223, 0.277, 22.152], [3.222, 5.524, 22.146], [4.355, 2.478, 15.984], [10.223, 0.282, 22.144], [8.533, 0.616, 16.369], [7.664, 7.624, 16.703], [6.723, 7.0, 23.538], [1.471, 0.599, 23.965], [3.444, 6.606, 18.22], [4.78, 0.197, 18.668], [1.469, 3.041, 23.915], [4.908, 4.228, 20.301], [9.403, 6.931, 17.875], [4.968, 3.042, 23.919], [8.384, 5.231, 18.473], [3.221, 2.998, 21.959], [6.746, 1.273, 18.333], [6.708, 2.732, 19.866], [8.47, 5.853, 23.971], [3.27, 9.301, 18.323], [1.432, 3.637, 20.19], [1.325, 6.84, 19.913], [10.428, 1.074, 18.86], [10.222, 8.256, 21.958], [6.722, 8.254, 21.954], [6.776, 7.966, 19.903], [10.223, 7.003, 23.543], [4.972, 5.851, 23.96], [5.004, 6.913, 20.183], [10.223, 3.006, 21.957], [8.506, 4.141, 20.273], [3.223, 6.998, 23.534], [3.222, 8.25, 21.95], [10.224, 1.749, 23.539], [6.724, 0.281, 22.147], [6.723, 1.747, 23.542], [3.3, 2.942, 19.827], [8.39, 1.598, 20.136], [8.474, 0.599, 23.965], [1.472, 9.664, 22.436], [3.223, 1.747, 23.543], [10.191, 7.875, 19.837], [6.679, 4.068, 18.358], [8.472, 8.294, 23.911], [3.082, 7.813, 19.756], [4.972, 8.292, 23.908], [8.474, 3.041, 23.913], [4.972, 4.409, 22.44], [6.723, 5.529, 22.149], [8.473, 4.416, 22.443], [7.274, 9.058, 18.156], [7.585, 3.199, 15.367], [8.452, 6.734, 20.115], [1.475, 8.293, 23.909], [4.974, 9.663, 22.436], [4.975, 1.707, 20.08], [8.527, 0.164, 18.672], [1.474, 5.852, 23.966], [10.425, 9.079, 18.09], [6.717, 3.002, 21.962], [1.565, 8.637, 15.975], [0.162, 7.765, 16.691], [5.324, 0.019, 16.688], [9.949, 2.315, 16.138], [3.548, 9.975, 15.022], [6.824, 8.843, 15.262], [2.634, 1.436, 15.161], [9.601, 3.596, 17.975], [6.098, 0.65, 14.14], [9.085, 10.05, 13.581], [8.411, 9.79, 15.101], [7.796, 5.712, 16.225], [5.314, 9.793, 15.059], [0.795, 6.206, 16.316], [6.666, 4.74, 15.334], [9.269, 8.406, 15.773], [2.949, 1.278, 18.761], [6.466, 1.708, 16.178], [1.213, 1.206, 16.596], [9.022, 3.744, 13.494], [2.462, 4.327, 15.645]]}, "structure_after_r2SCAN": {"cell_angstrom": [10.5, 10.5, 29.0], "elements": "O O Si O Si Si Si O O O O Si O O O O O O O Si O Si O Si O Si Si O O Si O Si O O O O O Si O O Si O Si Si O O Si O O O O Si Si O O O Si O Si O O O O O O O O Si O Si Si O Hf O O Hf O Hf O O Hf O Hf O O O O O Hf Hf O O Hf O O O O Hf O O Hf O O O O O O O Hf Hf O O O O Hf O Hf O Hf Hf O O Hf Hf Hf O O Hf O O Hf O Hf O O O O Hf O Hf O O O O Al O In O O In O O O Al O Al O Al O O In O In O", "tags": "01110001101101101001010101101101101111000100010111111011000110001001110122111111122221211221121121211211112212212122222112221121222221112211212111111111111111111111", "positions_angstrom": [[1.367, 3.552, 9.06], [1.32, 5.171, 11.113], [6.995, 4.72, 9.542], [4.651, 4.038, 12.168], [2.68, 0.043, 7.264], [1.785, 3.06, 7.563], [7.221, 2.867, 5.948], [2.881, 8.196, 13.437], [0.563, 7.642, 11.642], [1.906, 1.447, 7.496], [5.126, 9.316, 12.948], [4.118, 8.121, 12.35], [5.672, 4.278, 8.651], [1.426, 10.346, 14.052], [4.805, 6.687, 12.492], [3.459, 10.0, 8.61], [2.853, 2.651, 13.536], [0.466, 3.497, 6.638], [2.461, 7.602, 8.59], [4.093, 4.041, 16.323], [6.526, 1.433, 5.547], [2.394, 9.188, 14.63], [8.234, 2.994, 7.3], [7.987, 10.203, 10.384], [9.153, 5.465, 6.57], [5.656, 5.298, 12.295], [8.765, 2.51, 10.844], [6.089, 9.77, 6.781], [8.849, 1.042, 10.176], [5.744, 0.347, 12.546], [8.081, 5.749, 8.889], [10.544, 9.023, 10.92], [10.456, 1.868, 13.84], [5.876, 3.805, 6.161], [5.369, 5.045, 16.19], [0.518, 10.382, 11.711], [6.449, 5.432, 10.893], [1.274, 3.63, 10.632], [10.291, 7.312, 7.884], [7.688, 7.738, 7.359], [4.943, 3.433, 7.472], [8.096, 2.528, 12.3], [8.811, 6.591, 7.691], [9.366, 3.856, 6.418], [3.839, 0.305, 6.117], [3.769, 8.444, 10.794], [5.399, 0.698, 6.513], [2.59, 2.791, 11.054], [10.329, 3.014, 11.084], [6.609, 5.124, 13.583], [1.492, 5.865, 13.581], [0.563, 6.093, 12.236], [1.364, 5.231, 15.077], [5.242, 8.067, 8.571], [7.874, 3.43, 9.889], [3.904, 3.918, 17.953], [3.756, 8.474, 9.142], [8.5, 3.417, 5.029], [6.584, 8.789, 7.948], [4.634, 1.378, 12.027], [9.596, 5.548, 12.571], [1.533, 9.385, 6.968], [3.312, 3.668, 7.261], [7.314, 9.8, 8.997], [6.815, 10.519, 11.439], [0.505, 9.265, 9.361], [5.182, 1.82, 7.704], [10.605, 0.374, 13.215], [10.65, 4.125, 15.059], [3.71, 2.731, 12.209], [1.046, 8.33, 8.147], [8.92, 8.984, 10.885], [8.745, 9.648, 22.335], [5.247, 0.583, 23.862], [6.929, 6.631, 18.177], [1.772, 10.348, 18.067], [1.697, 9.425, 20.096], [5.248, 5.527, 18.564], [8.796, 9.39, 20.202], [5.489, 9.466, 20.107], [10.368, 2.808, 19.726], [10.492, 5.515, 22.054], [1.74, 4.396, 22.339], [3.495, 0.26, 22.05], [3.493, 5.507, 22.044], [4.625, 2.573, 15.848], [10.495, 0.265, 22.042], [8.764, 0.645, 16.295], [7.892, 7.628, 16.604], [6.994, 6.983, 23.436], [1.742, 0.582, 23.863], [3.718, 6.607, 18.118], [5.033, 0.192, 18.6], [1.74, 3.024, 23.813], [5.173, 4.21, 20.201], [9.656, 6.934, 17.76], [5.239, 3.025, 23.817], [8.646, 5.232, 18.381], [3.492, 2.981, 21.857], [7.007, 1.274, 18.252], [6.974, 2.722, 19.768], [8.741, 5.835, 23.869], [3.544, 9.294, 18.235], [1.703, 3.631, 20.108], [1.582, 6.836, 19.788], [10.712, 1.076, 18.767], [10.493, 8.238, 21.856], [6.993, 8.236, 21.852], [7.042, 7.962, 19.806], [10.494, 6.985, 23.441], [5.244, 5.834, 23.858], [5.272, 6.901, 20.094], [10.495, 2.989, 21.855], [8.778, 4.138, 20.174], [3.494, 6.98, 23.432], [3.494, 8.233, 21.848], [10.495, 1.732, 23.437], [6.995, 0.264, 22.045], [6.994, 1.73, 23.44], [3.56, 2.922, 19.721], [8.668, 1.599, 20.039], [8.745, 0.582, 23.863], [1.744, 9.647, 22.334], [3.494, 1.73, 23.441], [10.454, 7.882, 19.754], [6.954, 4.061, 18.258], [8.743, 8.277, 23.809], [3.345, 7.81, 19.652], [5.243, 8.275, 23.806], [8.746, 3.024, 23.811], [5.243, 4.392, 22.338], [6.994, 5.511, 22.047], [8.744, 4.399, 22.341], [7.522, 9.062, 18.068], [7.823, 3.233, 15.282], [8.72, 6.732, 20.024], [1.746, 8.275, 23.807], [5.245, 9.646, 22.334], [5.234, 1.7, 19.99], [8.812, 0.156, 18.588], [1.746, 5.834, 23.864], [10.591, 9.131, 18.035], [6.989, 2.985, 21.86], [1.764, 8.841, 16.081], [0.356, 7.828, 16.633], [5.541, 0.073, 16.616], [10.18, 2.357, 16.075], [3.729, 10.059, 14.994], [7.015, 8.868, 15.201], [2.884, 1.536, 15.127], [9.869, 3.61, 17.884], [6.228, 0.683, 14.08], [9.226, 10.118, 13.513], [8.598, 9.822, 15.04], [8.04, 5.733, 16.108], [5.5, 9.818, 15.01], [1.087, 6.36, 16.131], [6.889, 4.767, 15.245], [9.49, 8.452, 15.681], [3.195, 1.257, 18.66], [6.704, 1.745, 16.105], [1.452, 1.281, 16.531], [9.278, 3.719, 13.427], [2.734, 4.434, 15.576]]}, "run_times": ["melt and quench of 2 cells with the learned potential PET-MAD, 64 runs (164 atoms): 1,983 to 5,738 s each on 4 vCPUs (AMD EPYC, Intel Xeon).", "r²SCAN relaxation, 128 runs (164 atoms): 97 to 1,461 s each on 16 vCPUs (AMD EPYC, Intel Xeon).", "HSE06 single point, 4 runs (164 atoms): 412 to 609 s each on 16 vCPUs (AMD EPYC)."]}